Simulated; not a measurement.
{"formula": "Ag3BiO3", "space_group": "I4_1", "property": "point defect", "of": {"defect": "Co on Bi's site", "site": ["Bi", "8b", 0.0986, 0.7783, 0.6299]}, "method": {"name": "r²SCAN supercell at one k-point, searched from several starting structures in PBEsol, relaxed in VASP, given its energies by single points in our DFT code, corrected for its size, and set against HSE06's band edges", "program": "VASP 6.6.1 for the supercells' structures, with our DFT code for their energies, our DFT code for the band edges and the permittivity, and pydefect 0.10.1 for the correction", "known_error": "Twenty-nine levels of Ti to Cu, nearly all in tetrahedral semiconductors, were 0.2 eV from measured ones on average, but both in gaps of over 3.5 eV were 0.8 too high; formation energies were 0.5 eV off for Schottky and Frenkel pairs, nearly all in halides, and a like calculation of neutral oxygen vacancies was 0.8 eV off. All those tests but the oxygen vacancies' had VASP's energies for the supercells, and not our DFT code's. The cells weren't relaxed again in our DFT code, which would usually change the energies only slightly. A capture's relaxation and emission peak are more sensitive to that."}, "notes": ["The remaining notes are on the crystal's structure and ground state.", "r²SCAN puts Cu's and Ag's filled d levels too high, so such a compound's gap is typically 0.8 to 1.5 eV too narrow, and can close."], "caution": "Some of these results are doubtful; see the notes after them.", "structure": {"cell": {"a": 14.276, "c": 8.783}, "sites": [["Ag", "8b", 0.0001, 0.2295, 0], ["Ag", "8b", 0.0263, 0.5886, 0.1168], ["Ag", "8b", 0.054, 0.4095, 0.7849], ["Ag", "8b", 0.0595, 0.9169, 0.2253], ["Ag", "8b", 0.1449, 0.1965, 0.7666], ["Ag", "8b", 0.1492, 0.7158, 0.2464], ["Bi", "8b", 0.0986, 0.7783, 0.6299], ["Bi", "8b", 0.0994, 0.2716, 0.3777], ["O", "8b", 0.0376, 0.9075, 0.6637], ["O", "8b", 0.0354, 0.3994, 0.3377], ["O", "8b", 0.0443, 0.2822, 0.6525], ["O", "8b", 0.0429, 0.7945, 0.3617], ["O", "8b", 0.1254, 0.245, 0.1317], ["O", "8b", 0.1277, 0.7558, 0.8762]], "relaxed_in": "r²SCAN", "starting_structure": "a measured one from the Crystallography Open Database"}, "values": {"host_band_gap_eV": 2.62, "stable_charges": [1, 0, -1, -3], "further_charges_may_be_stable": true, "transition_levels": [{"charges": "+1/0", "above_valence_band_eV": 0.39, "below_conduction_band_eV": 2.23}, {"charges": "0/-1", "above_valence_band_eV": 1.44, "below_conduction_band_eV": 1.18}, {"charges": "-1/-3", "above_valence_band_eV": 2.49, "below_conduction_band_eV": 0.13}], "formation_energy_with_fermi_level_at_valence_band_top_eV": {"+2": 2.44, "+1": 1.5, "0": 1.89, "-1": 3.32, "-2": 6.15, "-3": 8.3, "-4": 11.04}, "formation_energy_with_fermi_level_in_mid_gap_eV": 1.89, "growth_for_these_energies": {"chemical_potentials_from_elements_at_0_K_eV": {"Co": -2.98, "Bi": -2.45}, "in_equilibrium_with": ["solid Bi₂O₃ from the Materials Project", "solid Ag₅BiO₄ from the Materials Project", "solid Ag₃O from the Materials Project", "solid AgCoO₂ from the Materials Project"]}, "unpaired_electrons": {"+1": null, "0": 4, "-1": 3, "-3": 3}, "capture_of_a_carrier": {"charge_before": -1, "captures": "hole", "zero_phonon_line_eV": 1.44, "relaxation_energy_eV": 0.41, "mean_phonon_energy_meV": 51, "huang_rhys_factor": null, "classical_barrier_to_nonradiative_capture_eV": null, "emission_peak_if_radiative_eV": 1.03, "emission_width_at_300_K_eV": 0.39}}, "ground_state": {"method": "r²SCAN", "program": "our DFT code", "energy_above_hull_meV_per_atom": 3, "magnetic_order": "none"}, "notes_on_the_results": {"notes": ["Charges from +2 to −4 were calculated, in a supercell of 112 atoms whose images lie 11.0 Å apart. There, at one mean-value k-point, away from Γ, VASP relaxed 42 defect structures with PBEsol, and then, with r²SCAN, the best at each charge that the defect held. A relaxation stops, often at its first step in the second functional, once it is predicted to gain under 4 meV more in the first or 8 meV in the second, and that gain is counted. One that runs out of steps may have up to 50 meV left. The size correction (after Kumagai and Oba) uses a static permittivity of 15.0 to 17.0 by axis. Of two sites it is on the one that is lowest at a charge of 0, by 0.14 eV in PBEsol. Its other charges were started only there, and on another site its levels may differ.", "Aligned by the mean electrostatic potential, HSE06's valence-band top lies 0.59 eV below r²SCAN's, and its conduction-band bottom 0.18 eV above r²SCAN's, whose gap is 1.85 eV with the supercell's settings. These values leave out spin–orbit coupling, which narrows the ground state's gap by 0.08 eV. Unless it is said below, a deep level stays put while those edges move, so its depth changes by that edge's shift.", "The formation energies and levels are from single points in our DFT code with r²SCAN, at the same k-point, on the structures that VASP relaxed: the perfect cell's and the defect's at charges of +2, +1, 0, −1, −2, −3 and −4. The elements' energies are our DFT code's too, as the chemical potentials are. The structures, the spins, the orbitals that decide which states count and the relaxation that follows a capture are VASP's. So are r²SCAN's own gap and band edges above.", "The level (−1/−3) takes more than one electron at once (negative U), and there the charge −2 lies 0.34 eV higher.", "At a charge of 0, with four unpaired electrons and 75% of the atoms' spin on one Co, it has 4 O at 1.77 to 2.17 Å, where Bi had 4 O at 2.06 to 2.50 Å, and lies 0.4 Å off the site. At a charge of −1, with three unpaired electrons and 89% of the atoms' spin on one Co, it has 5 O at 1.89 to 2.25 Å, where Bi had 4 O at 2.06 to 2.50 Å, and lies 0.3 Å off the site. At a charge of +1, with three unpaired electrons and 75% of the atoms' spin on one Co, it has 5 O at 1.78 to 2.09 Å, where Bi had 4 O at 2.06 to 2.50 Å, and lies 0.4 Å off the site. At a charge of −3, with three unpaired electrons and 87% of the atoms' spin on one Co, it has 5 O at 1.91 to 2.44 Å, where Bi had 4 O at 2.06 to 2.50 Å, and lies 0.3 Å off the site, and one O atom has moved 1.3 Å towards the defect's site.", "By these energies the crystal can't form from O₂ at 1000 K and 1 bar (−1.10 eV for O), so, of the growths that its competing phases allow, the one that needs the least of that gas is taken, whether or not it is the best. These energies put the crystal 3 meV per atom above its competing phases of other formulas, which is within the functional's error, so it is taken as level with them, which narrows the chemical potentials' range or fixes them.", "At a charge of −1 the defect can capture a hole from the valence-band top, which frees 1.44 eV. The atoms then move, by 3.2 amu^½ Å in mass-weighted distance, and give 0.41 eV to phonons, so the emission peaks at 1.03 eV. Of that relaxation, 0.11 eV is the correction for the cell's size, mostly for the ions' polarisation beyond it. The motion and its forces are only those within the cell. By the forces that set off that motion, the phonons' mean energy is 51 meV. That makes the band 0.34 eV wide at half its height in the cold, and 0.39 eV at 300 K. The classical barrier to capture and the Huang–Rhys factor are too sensitive to the small forces that were left on the initial structure to be given. Any error in HSE06's gap passes into these energies. Stiff modes rule the phonons' mean energy, so a Huang–Rhys factor made from it would be a lower bound. This isn't the light of a transition within Co's own d or f shells, which wasn't calculated. In our tests in GaN, this method's emission peaks were 0.15 to 0.9 eV too low.", "At a charge of +2 at least one starting structure didn't settle, or rearranged the whole cell, and is left out. Where Co has a partly filled d or f shell, its levels are less sure, since r²SCAN misplaces such a shell. The spin isn't settled, since with one unpaired electron the charge of +1 lies only about 0.03 eV higher than with three. At a charge of +2 a state with two unpaired electrons lay lowest in PBEsol, but had some of its charge in a band. So the one that was kept, with no unpaired electrons, may be an excited state, and that charge more stable than it seems. That near the conduction-band bottom, and at so high a charge, (−1/−3) may not lie in the gap at all, given the error of the correction for the cell's size.", "At a charge of +2 and −4, where it isn't stable, the last carriers may be the band's own, which only so small a cell holds near the defect. The size correction reaches 1.5 eV, so the energy at a charge of −4 is less sure. The level (+1/0) lies inside r²SCAN's own valence band, and would leave the gap if it moved with that edge to HSE06's. The level (−1/−3) lies inside r²SCAN's own conduction band, and would leave the gap if it moved with that edge to HSE06's. An electron that might trap itself beside it wasn't sought. Only the nearest neighbours are listed, so longer bonds may be left out. In such a compound of Bi, HSE06's gap may be too wide as well as too narrow, and the levels' depths err with it. The edges' error also passes into the formation energies of charged states, and of those with a shallow or localised carrier."]}, "run_times": {"this_property": ["Our DFT code, HSE06 single point with band energies (56 atoms, 2×2×2 k-mesh, bands at 2 k-points): 8.8 min on 32 vCPUs (Intel Xeon).", "Our DFT code, r²SCAN single point with band energies (56 atoms, 24 k-points, bands at 4 k-points): 39 s on 16 vCPUs (Intel Xeon).", "Our DFT code, r²SCAN DFPT Γ-point phonons, permittivity and Born charges with their ground state (56 atoms, 3×3×3 k-mesh, further k-points of its own for the field's response): 21 min on 16 vCPUs (Intel Xeon).", "pydefect, finite-size charge corrections, 48 runs: 2 to 4 s each on 4 vCPUs (AMD EPYC), summing to 1.9 min.", "Our DFT code, r²SCAN single point, 8 runs (112 atoms, 1 k-point): from 82 s to 15 min (spin-polarised, charged cell) on 4 vCPUs (Intel Xeon), summing to 72 min.", "Its runs, timed or not, include those on the perfect crystal, and any on an element, but not those behind its hull of competing phases."]}}